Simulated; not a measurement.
{"formula": "NaLiMoCl6", "space_group": "P-31c", "property": "orbital make-up of the electronic states", "method": {"name": "r²SCAN+U (U = 2.7 eV on Mo), with Löwdin's projections of the states", "program": "our DFT code", "known_error": "In our tests on eleven compounds of Cr to Ni, VASP's U, which acts on other orbitals than our DFT code's, gave the d states 1 to 9 points more of the valence edge, in one made the lowest empty state another band's, and moved the d states' centre up by up to 0.4 eV and the anion's p down by up to 0.6 in the five where those were compared, while another choice of orbitals often changes a share by 10 to 60% of itself."}, "notes": ["Our DFT code projects the states on free atoms' orbitals, made orthogonal by Löwdin's method, and our own script averages over energy, so counts and shares are approximate.", "A shell's centre is the mean energy of the middle 80% of its filled states, over all its element's atoms, and its marks are the means around their 10% and 90% points. Its count includes its share of the bonds, so a formally empty shell has one too.", "Energies are from the valence-band top, and states are counted down to −17 eV. A shell may have gaps between its marks, so its centre is a mean and needn't be a level. Weight in a distant band can pull a mark far out, and the centre too.", "The U lowers the filled states of the shell that it acts on and raises the empty ones, so these figures depend on its size.", "The shares of the highest filled and the lowest empty state are means over any states that are degenerate with them. Those within 0.3 eV can differ, since a flatter band nearby can outweigh that state.", "The rest of the states lies in shells that aren't named, such as most elements' outer s, or in no orbital, as between the atoms. Most metals' empty p shells aren't projected on, so their neighbours' counts and shares take in part of that weight.", "The remaining notes are on the crystal's structure and ground state.", "The gap in r²SCAN+U may be too narrow, but a U on Mo or W can also open a gap in a crystal that is really a metal.", "r²SCAN+U can choose the wrong magnetic order, or give one to a crystal that really has none."], "caution": "The crystal's structure or ground state is in some doubt; see the notes after the results.", "values": {"filled_shells": {"Mo 4d": {"electrons_per_atom": 4.4, "centre_eV": null, "lower_mark_eV": null, "upper_mark_eV": -0.4}, "Cl 3p": {"electrons_per_atom": 5.5, "centre_eV": -2.13, "lower_mark_eV": -3.9, "upper_mark_eV": -0.9}}, "shares_within_0.3_eV_of_the_valence_band_top_percent": {"Cl 3p": 64, "Mo 4d": 34, "the rest": 2}, "shares_within_0.3_eV_of_the_conduction_band_bottom_percent": {"Mo 4d": 68, "Cl 3p": 29, "the rest": 3}, "shares_of_the_highest_filled_state_percent": {"Cl 3p": 66, "Mo 4d": 32, "the rest": 1}, "shares_of_the_lowest_empty_state_percent": {"Mo 4d": 74, "Cl 3p": 22, "the rest": 4}, "other_spins_edge_below_the_valence_band_top_eV": 0.75, "other_spins_edge_above_the_conduction_band_bottom_eV": 1.32, "top_and_bottom_have_opposite_spins": false}, "structure": {"cell": {"a": 6.388, "c": 12.048}, "sites": [["Na", "2b", 0, 0, 0], ["Li", "2c", "1/3", "2/3", 0.25], ["Mo", "2d", "2/3", "1/3", 0.25], ["Cl", "12i", 0.0182, 0.3661, 0.6356]], "relaxed_in": "r²SCAN+U (U = 2.7 eV on Mo)", "starting_structure": "a calculated one from the Alexandria database"}, "ground_state": {"method": "r²SCAN+U", "program": "our DFT code", "energy_above_hull_meV_per_atom": 9, "magnetic_order": "ferromagnetic", "kind_of_order_is_decided_in_this_method": false}, "notes_on_the_results": {"notes": ["Part of Mo 4d lies far down, among the s bands, which pull its lower mark down to −7.7 eV, and can pull its centre too, which comes out at −3.33 eV, so neither is given as a value.", "The remaining notes are on the crystal's structure and ground state.", "The magnetic order is undecided, since the lowest states are too close to rank with confidence.", "The gap depends on the order: in r²SCAN+U and on the same k-points, another state, with opposed spins and no net moment, has a gap that is 0.27 eV wider.", "The electrons with a U may settle in several states, and this is the lowest that a search found in this cell."]}, "run_times": {"this_property": ["Our DFT code, r²SCAN+U single point with density of states (18 atoms, 108 k-points, 500-point k-mesh for the density of states, spin-polarised): 63 s on 16 vCPUs (Intel Xeon)."]}}